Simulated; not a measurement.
{"material": "amorphous Si₇₈N₁₀C₇H₅ at 2.348 g/cm³", "family": "covalent amorphous films", "design": {"base": "Si", "second": "H", "second_percent": 5, "third": "C", "third_percent": 7, "fourth": "N", "fourth_percent": 10, "packing": 97}, "nominal_atomic_percent": {"C": 7.0, "H": 5.0, "N": 10.0, "Si": 78.0}, "method": "One cell of this glass, which learned potentials quenched from the melt and DFT then relaxed. One cell's values scatter about the glass's. Springs hindered gas molecules from forming while it was hot, and where there is Si they also hinder any O from bonding to C or H. The density is an input. So fast a quench leaves far more dangling bonds than a real film has, and the composition may really crystallise or unmix. VASP then calculated the cells in r²SCAN+rVV10 at one k-point, without spin. A cell counts as relaxed if no force is over 0.15 eV/Å. A learned potential proposes how the ions follow a strain or a field, and directions in which it slides are pinned. That can leave one cell's modulus a fifth too high. The moduli are Voigt's averages, an upper bound. Neighbours are counted within 0.4 Å of the sum of their covalent radii but not across four-membered rings, and their means are over the atoms other than hydrogen. The mean bond length averages each kind of bond's median, and leaves out bonds to hydrogen. The formation energy is from the elements' crystals and molecules, whose runs had their own cutoff and k-meshes, with no correction. The electrons' responses are plain r²SCAN's. The spectrum is of independent electrons on a finer mesh, with the empty bands raised by HSE06's shift. The index is at 633 nm, from ε∞ in a finite field, with that spectrum's dispersion. A defect's absorption can pull a cell's index below √ε∞.", "check_against_measurements": {"summary": "Against measurements on deposited films, at their measured densities, this method's mean error, and its root-mean-square error in a change, were: Young's modulus 15% high and 31% (9 cases, and 4 with no value); index 31% high and 76% (10 cases, and 7 with no value); dielectric constant κ 4% low and 23% (13 cases, and 1 with no value). Over amorphous materials of all sorts, they were 1% high and 2% for 50 bond lengths, and 1% high and 13% for 53 coordination numbers. The index did no better than predicting no change. No formation energy or thermal conductivity was compared.", "properties": {"Young's modulus": {"bar": "missed, with an error in a change of 31%, against a bar of 22% and 143% for predicting no change", "least_change_taken_as_resolved": "37%"}, "dielectric constant κ": {"bar": "missed, with an error in a change of 23%, against a bar of 15% and 40% for predicting no change", "least_change_taken_as_resolved": "27%"}, "mean bond length": {"bar": "missed, with an error in a change of 2.7% among films, against a bar of 2% and 22% for predicting no change", "least_change_taken_as_resolved": "4%"}, "mean coordination number": {"bar": "missed, with an error in a change of 13% (15% among films), against a bar of 10% and 69% for predicting no change", "least_change_taken_as_resolved": "17%"}}, "failed": {"refractive index": "an error in a change of 76%, against a bar of 3.5% and 18% for predicting no change"}}, "atoms_in_the_cell": {"C": 8, "H": 5, "N": 9, "Si": 79}, "density_g_per_cm3": 2.348, "youngs_modulus_gpa": 124.681, "mean_coordination": 3.865, "mean_bond_length_angstrom": 2.229, "formation_energy_ev_per_atom": 0.085, "pressure_gpa": -3.686, "bulk_modulus_gpa": 72.649, "shear_modulus_gpa": 51.353, "failures": [], "structure_from_the_learned_potential": {"cubic_cell_side_angstrom": 12.004, "positions_angstrom": {"C": [[3.325, 8.02, 1.743], [7.671, 6.802, 4.808], [0.027, 5.979, 4.7], [5.275, 5.973, 6.472], [3.376, 5.795, 3.929], [5.982, 7.85, 11.861], [2.193, 5.774, 6.818], [7.0, 8.531, 7.041]], "H": [[10.596, 0.189, 2.35], [3.271, 1.996, 1.394], [1.648, 0.011, 3.454], [6.653, 9.827, 1.667], [3.825, 3.804, 7.882]], "N": [[2.045, 8.16, 5.009], [3.681, 10.542, 5.42], [3.736, 8.345, 7.235], [4.897, 8.16, 4.639], [5.962, 6.593, 2.531], [8.262, 4.691, 3.075], [8.499, 6.696, 1.122], [7.305, 9.103, 1.948], [5.866, 4.275, 4.204]], "Si": [[4.796, 0.59, 0.097], [6.682, 2.576, 7.504], [11.224, 4.461, 1.683], [7.991, 3.172, 0.378], [0.496, 2.73, 0.555], [5.481, 6.165, 11.179], [4.187, 9.598, 8.391], [0.499, 5.884, 7.868], [5.827, 2.619, 1.11], [0.088, 3.7, 8.781], [10.94, 6.417, 6.218], [6.662, 5.0, 7.366], [3.722, 6.024, 9.74], [11.414, 4.256, 4.068], [0.381, 10.069, 0.401], [4.71, 11.225, 4.093], [9.101, 8.035, 4.244], [4.493, 4.842, 5.132], [11.6, 10.529, 5.9], [0.886, 9.168, 4.136], [0.025, 7.262, 9.765], [0.19, 10.785, 8.264], [3.924, 3.736, 10.426], [9.066, 3.857, 4.4], [2.19, 9.632, 2.006], [6.171, 7.491, 5.728], [1.948, 0.418, 8.255], [2.756, 0.193, 10.635], [8.594, 5.641, 6.053], [2.167, 2.723, 2.112], [1.225, 2.431, 7.209], [4.279, 10.857, 1.728], [3.72, 11.413, 6.999], [3.77, 6.611, 7.496], [7.218, 5.807, 9.56], [9.729, 8.453, 10.39], [6.824, 11.624, 5.115], [0.583, 0.416, 11.816], [10.533, 0.677, 10.71], [7.273, 8.108, 10.407], [6.488, 9.407, 8.606], [9.836, 7.919, 0.743], [1.858, 6.401, 5.055], [1.492, 3.724, 10.686], [8.914, 4.991, 1.51], [10.106, 10.698, 9.525], [1.686, 6.072, 10.934], [4.21, 1.46, 4.478], [2.914, 3.977, 6.7], [11.759, 6.753, 1.424], [9.123, 11.949, 2.259], [6.126, 2.538, 9.757], [0.943, 9.377, 10.099], [10.026, 2.539, 9.257], [8.163, 3.752, 10.173], [3.559, 8.828, 5.567], [10.191, 0.684, 5.61], [6.947, 7.51, 1.398], [8.929, 9.52, 2.361], [2.938, 4.895, 2.305], [8.821, 1.409, 7.546], [10.097, 8.765, 6.263], [8.01, 11.372, 8.666], [6.789, 0.432, 10.7], [8.262, 1.255, 4.098], [5.37, 0.971, 6.447], [4.428, 8.871, 0.385], [4.589, 4.503, 0.587], [4.42, 7.231, 3.196], [2.08, 6.699, 1.138], [3.196, 9.801, 10.505], [1.867, 1.401, 3.966], [8.004, 10.023, 6.485], [0.034, 2.208, 5.209], [11.334, 7.361, 3.616], [5.967, 2.651, 3.485], [8.687, 0.927, 0.141], [6.903, 5.581, 3.616], [8.517, 7.606, 7.833]]}}, "structure_relaxed_by_dft": {"cubic_cell_side_angstrom": 12.004, "positions_angstrom": {"C": [[3.31, 8.022, 1.734], [7.645, 6.777, 4.804], [0.004, 6.003, 4.717], [5.237, 5.953, 6.474], [3.36, 5.783, 3.923], [5.976, 7.866, 11.828], [2.178, 5.769, 6.831], [7.014, 8.561, 6.911]], "H": [[10.632, 0.202, 2.427], [3.347, 1.969, 1.447], [1.684, 11.992, 3.48], [6.544, 9.785, 1.912], [3.857, 3.789, 7.852]], "N": [[2.04, 8.168, 5.014], [3.692, 10.54, 5.412], [3.75, 8.347, 7.238], [4.867, 8.139, 4.624], [5.955, 6.587, 2.511], [8.284, 4.688, 3.077], [8.513, 6.713, 1.128], [7.298, 9.103, 1.92], [5.874, 4.268, 4.2]], "Si": [[4.832, 0.607, 0.118], [6.659, 2.563, 7.507], [11.24, 4.462, 1.678], [8.003, 3.203, 0.387], [0.523, 2.695, 0.575], [5.412, 6.19, 11.201], [4.249, 9.607, 8.375], [0.49, 5.872, 7.895], [5.847, 2.638, 1.13], [0.091, 3.69, 8.791], [10.93, 6.379, 6.248], [6.597, 4.992, 7.389], [3.668, 5.989, 9.754], [11.417, 4.273, 4.07], [0.316, 10.063, 0.423], [4.745, 11.176, 4.07], [8.991, 8.087, 4.244], [4.483, 4.832, 5.112], [11.633, 10.566, 5.904], [0.903, 9.207, 4.146], [11.991, 7.29, 9.779], [0.18, 10.809, 8.289], [3.913, 3.699, 10.448], [9.089, 3.888, 4.427], [2.169, 9.648, 1.992], [6.122, 7.461, 5.71], [1.957, 0.426, 8.254], [2.784, 0.211, 10.626], [8.564, 5.662, 6.091], [2.21, 2.694, 2.124], [1.225, 2.426, 7.204], [4.258, 10.858, 1.723], [3.733, 11.416, 7.001], [3.749, 6.612, 7.513], [7.119, 5.787, 9.568], [9.741, 8.447, 10.412], [6.87, 11.606, 5.077], [0.601, 0.391, 11.808], [10.562, 0.688, 10.68], [7.283, 8.095, 10.326], [6.577, 9.5, 8.486], [9.862, 7.964, 0.737], [1.859, 6.405, 5.055], [1.499, 3.711, 10.705], [8.927, 5.009, 1.504], [10.085, 10.695, 9.505], [1.623, 6.068, 10.962], [4.255, 1.429, 4.455], [2.918, 3.969, 6.695], [11.734, 6.798, 1.491], [9.156, 11.974, 2.272], [6.116, 2.537, 9.761], [0.958, 9.395, 10.111], [10.008, 2.563, 9.25], [8.14, 3.766, 10.18], [3.557, 8.828, 5.566], [10.162, 0.688, 5.608], [6.942, 7.509, 1.368], [8.921, 9.544, 2.29], [2.911, 4.885, 2.309], [8.784, 1.377, 7.569], [10.253, 8.718, 6.362], [7.944, 11.44, 8.84], [6.853, 0.468, 10.768], [8.215, 1.262, 4.081], [5.402, 0.938, 6.435], [4.422, 8.883, 0.375], [4.57, 4.502, 0.599], [4.396, 7.22, 3.174], [2.041, 6.699, 1.162], [3.223, 9.798, 10.473], [1.896, 1.378, 3.988], [8.127, 9.706, 5.944], [0.033, 2.198, 5.199], [11.299, 7.43, 3.679], [6.018, 2.637, 3.486], [8.766, 0.985, 0.171], [6.904, 5.569, 3.593], [8.485, 7.678, 7.802]]}}, "run_times": ["melt and quenches on learned NEPs in LAMMPS, and an anneal on PET-MAD-S 1.6, 6 runs (101 to 108 atoms): 2,296 to 3,888 s each on 4 vCPUs (AMD EPYC, Intel Xeon).", "r²SCAN+rVV10 relaxation in VASP, 6 runs (101 to 108 atoms): 366 to 932 s each on 16 vCPUs (AMD EPYC, Intel Xeon).", "r²SCAN response to a field in VASP, with no result, 2 runs: 47 to 77 s each on 16 vCPUs (AMD EPYC, Intel Xeon).", "r²SCAN+rVV10 elastic constants in VASP, 6 runs (101 to 108 atoms): 689 to 1,655 s each on 16 vCPUs (AMD EPYC, Intel Xeon).", "HSE06 levels in VASP, 4 runs (104 to 108 atoms): 97 to 140 s each on 16 vCPUs (AMD EPYC).", "r²SCAN optical spectrum in VASP, 4 runs (104 to 108 atoms): 480 to 832 s each on 16 vCPUs (AMD EPYC, Intel Xeon).", "r²SCAN response to a field in VASP, 2 runs (105 to 108 atoms): 2,545 to 2,547 s each on 16 vCPUs (AMD EPYC).", "r²SCAN+rVV10 force constants in VASP, 2 runs (105 to 108 atoms): 626 to 728 s each on 16 vCPUs (AMD EPYC)."]}